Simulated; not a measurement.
{"formula": "Ba2MgB6O12", "space_group": "R-3", "property": "point defect", "of": {"defect": "N on O's site", "site": ["O", "18f", 0.0534, 0.2153, 0.4113]}, "method": {"name": "r²SCAN supercell at one k-point, searched from several starting structures in PBEsol, relaxed in VASP, given its energies by single points in our DFT code, corrected for its size, and set against HSE06's band edges", "program": "VASP 6.6.1 for the supercells' structures, with our DFT code for their energies, our DFT code for the band edges and the permittivity, and pydefect 0.10.1 for the correction", "known_error": "Twenty-four acceptors' levels were 0.26 eV from measured ones on average, and mostly too deep; formation energies were 0.5 eV off for Schottky and Frenkel pairs, nearly all in halides, and a like calculation of neutral oxygen vacancies was 0.8 eV off. All those tests but the oxygen vacancies' had VASP's energies for the supercells, and not our DFT code's. The cells weren't relaxed again in our DFT code, which would usually change the energies only slightly. A capture's relaxation and emission peak are more sensitive to that."}, "notes": ["The remaining notes are on the crystal's structure and ground state.", "The gap in r²SCAN is typically 20 to 30% too narrow, by our tests."], "caution": "Some of these results are doubtful; see the notes after them.", "values": {"host_band_gap_eV": 7.19, "stable_charges": [1, 0, -1], "transition_levels": [{"charges": "+1/0", "above_valence_band_eV": null, "below_conduction_band_eV": null}, {"charges": "0/-1", "above_valence_band_eV": 2.56, "below_conduction_band_eV": 4.64}], "formation_energy_with_fermi_level_at_valence_band_top_eV": {"+1": null, "0": 2.77, "-1": 5.33}, "formation_energy_with_fermi_level_in_mid_gap_eV": 1.73, "growth_for_these_energies": {"favours_the_defect": "most", "chemical_potentials_from_elements_at_0_K_eV": {"N": -1.03, "O": -3.31}, "in_equilibrium_with": ["N₂ gas at 1000 K and 1 bar", "solid BaB₂O₄ from our own calculations", "solid Mg₂B₂O₅ from the Materials Project", "solid BN from the Materials Project"]}, "unpaired_electrons": {"+1": null, "0": 1, "-1": 0}, "capture_of_a_carrier": {"charge_before": 0, "captures": "electron", "zero_phonon_line_eV": 4.64, "relaxation_energy_eV": 1.5, "mean_phonon_energy_meV": 104, "huang_rhys_factor": 14.4, "classical_barrier_to_nonradiative_capture_eV": 1.64, "emission_peak_if_radiative_eV": 3.14, "emission_width_at_300_K_eV": 0.95}}, "structure": {"cell": {"a": 7.079, "c": 16.611}, "sites": [["Ba", "6c", 0, 0, 0.2114], ["Mg", "3a", 0, 0, 0], ["B", "18f", 0.0563, 0.2245, 0.5885], ["O", "18f", 0.005, 0.7674, 0.0794], ["O", "18f", 0.0534, 0.2153, 0.4113]], "relaxed_in": "r²SCAN", "starting_structure": "a measured one from the Crystallography Open Database"}, "ground_state": {"method": "r²SCAN", "program": "our DFT code", "energy_above_hull_meV_per_atom": 0, "magnetic_order": "none"}, "notes_on_the_results": {"notes": ["Charges from +1 to −1 were calculated, in a supercell of 84 atoms whose images lie 9.9 Å apart. There, at one mean-value k-point, away from Γ, VASP relaxed ten defect structures with PBEsol, and then, with r²SCAN, the best at each charge that the defect held. A relaxation stops, often at its first step in the second functional, once it is predicted to gain under 4 meV more in the first or 8 meV in the second, and that gain is counted. One that runs out of steps may have up to 50 meV left. The size correction (after Kumagai and Oba) uses a static permittivity of 6.5 to 7.8 by axis. Of two sites it is on the one that is lowest at a charge of −1, by 1.24 eV in PBEsol. Its other charges were started only there, and on another site its levels may differ.", "Aligned by the mean electrostatic potential, HSE06's valence-band top lies 0.86 eV below r²SCAN's, and its conduction-band bottom 0.26 eV above r²SCAN's, whose gap is 6.08 eV with the supercell's settings. Unless it is said below, a deep level stays put while those edges move, so its depth changes by that edge's shift.", "The formation energies and levels are from single points in our DFT code with r²SCAN, at the same k-point, on the structures that VASP relaxed: the perfect cell's and the defect's at charges of +1, 0 and −1. The elements' energies are our DFT code's too, as the chemical potentials are. The structures, the spins, the orbitals that decide which states count and the relaxation that follows a capture are VASP's. So are r²SCAN's own gap and band edges above, and the energy by which the perfect crystal traps a carrier, which therefore compares only roughly with the energies here.", "At a charge of −1, it has 2 B at 1.41 Å, where O had 2 B at 1.40 Å. At a charge of 0, with one unpaired electron and 75% of the atoms' spin on one N, it has 2 B at 1.43 Å, where O had 2 B at 1.40 Å, and lies 0.4 Å off the site. At a charge of +1, it has 2 B at 1.38 to 1.49 Å and 1 O at 1.61 Å, where O had 2 B at 1.40 Å, and lies 0.8 Å off the site.", "At a charge of 0 the defect can capture an electron from the conduction-band bottom, which frees 4.64 eV. The atoms then move, by 2.9 amu^½ Å in mass-weighted distance, and give 1.50 eV to phonons, so the emission peaks at 3.14 eV. Of that relaxation, 0.42 eV is the correction for the cell's size, mostly for the ions' polarisation beyond it. The motion and its forces are only those within the cell. By the forces that set off that motion, the phonons' mean energy is 104 meV, and so the Huang–Rhys factor is 14. That makes the band 0.93 eV wide at half its height in the cold, and 0.95 eV at 300 K. The two states' parabolas cross 1.6 eV up, which is the classical barrier to capture without light. Any error in HSE06's gap passes into these energies. Stiff modes rule the phonons' mean energy, so the Huang–Rhys factor is a lower bound. The electron is taken from its band's edge, though by this method it first traps itself in this crystal, by 1.02 eV, which would lower the zero-phonon line by as much. In our tests in GaN, this method's emission peaks were 0.15 to 0.9 eV too low.", "N₂ and O₂ are taken as no richer than at 1000 K and 1 bar, and all else is at 0 K. With the Fermi level less than 1.86 eV below the conduction-band bottom its energy is below zero, so it would form until it had pushed the Fermi level back.", "The level (+1/0) lies inside r²SCAN's own valence band, and would leave the gap if it moved with that edge to HSE06's. By this method, the last hole at a charge of +1 is bound hardly more deeply, if at all, than one that traps itself in the perfect crystal, which gains 0.90 eV with its self-interaction avoided. So it may belong or pass to the host, and that charge may not be stable. Only the nearest neighbours are listed, so longer bonds may be left out. HSE06 often makes so wide a gap too narrow, by a few tenths of an eV or, in the widest, by over 2 eV, so levels may lie further from one edge or both than is given, and one just inside the true gap may be missed. The edges' error also passes into the formation energies of charged states, and of those with a shallow or localised carrier.", "With two or more holes, this defect may have a lower structure than the search found, since the atoms around it can then bond or move in more ways than were tried. So the values that this is likeliest to change aren't given, and the others are for the structures that were found."]}, "run_times": {"this_property": ["Our DFT code, r²SCAN single point (21 atoms, 50 k-points): 8 s on 4 vCPUs (AMD EPYC).", "Our DFT code, HSE06 single point with band energies (21 atoms, 3×3×3 k-mesh, bands at 2 k-points): 46 s on 16 vCPUs (AMD EPYC).", "Our DFT code, r²SCAN single point with band energies (21 atoms, 80 k-points, bands at 4 k-points): 15 s on 4 vCPUs (AMD EPYC).", "Our DFT code, r²SCAN DFPT Γ-point phonons, permittivity and Born charges with their ground state (21 atoms, 50 k-points, further k-points of its own for the field's response): 28 s on 16 vCPUs (AMD EPYC).", "pydefect, finite-size charge corrections, 11 runs: 2 to 3 s each on 4 vCPUs (AMD EPYC), summing to 27 s.", "Our DFT code, r²SCAN single point, 4 runs (84 atoms, 1 k-point): from 24 s (charged cell) to 64 s (spin-polarised) on 4 vCPUs (Intel Xeon), summing to 2.7 min.", "Its runs, timed or not, include those on the perfect crystal, and any on an element, but not those behind its hull of competing phases."]}}